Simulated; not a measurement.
{"material": "amorphous SiO₂/largely crystalline HfO₂ with an oxide layer of 75% Ti and 25% Tc", "family": "dipole layers between amorphous silica and largely crystalline hafnia", "design": {"dopant": "Tc", "codopant": "Ti", "share": 75}, "added_cations_1e14_per_cm2": {"Tc": 1.81, "Ti": 5.44}, "method": "Learned potentials made this structure. NEP89 quenched the two films, and PET-MAD relaxed them, and then, with every mass set to 25 u, melted the middle of the stack at 5000 K, held it at 3200 K for 4.5 ps, cooled it to 1400 K in 9 ps and then to 100 K, and relaxed it. r²SCAN at 500 eV (PAW, Γ point, dipole correction) then relaxed it for up to 12 steps, towards 0.12 eV/Å. Atoms tagged 0 stayed where the potentials put them, and those tagged 2 moved as one body. The undoped stacks' and crystalline oxides' values were calculated beforehand in the DFT code, with the same PAW files. A threshold shift is the vacuum step of a blank, which is the same stack with a layer of HfO₂, less this stack's. In trials with Tc alone, no chain of bonds joined the silica to the hafnia in 8 of 11 cells. The shift of such a cell is that of two separate faces with the oxide between them, and not of a bonded gate stack.", "check_against_measurements": "This method missed its check: for six elements, differences between mean shifts were 0.32 V off, where 0.25 was allowed and predicting no change gives 0.44. That supports a large change's direction, and not its size. The other quantities are unchecked. No measured shift was compared for Tc. Measured with Ti alone, in other stacks: about +0.25 V for 1 nm of its oxide (Maeng et al., Applied Physics Letters 96, 082905, 2010).", "limits": "There is no silicon channel, gate metal or fixed charge, and the layer was put at the interface by hand. The potentials have no explicit long-range electrostatics. PET-MAD's energies favour large dipoles more than r²SCAN's do, so it probably exaggerates differences between layers. The slab's free faces can set its gap. The melt's height is fixed by an assumed volume for each oxide, which the added thickness mostly repeats.", "note": "This is one small glass. Its step scatters from glass to glass by 0.6 to 1.2 V, depending on the layer, so only the mean of many is a prediction. A state's shares are as the DFT code divides it among the atoms, and another division would give other shares.", "zero_of_the_shifts": "The blank only adds HfO₂ to HfO₂, which should shift nothing, yet its vacuum step lies 0.26 ± 0.05 V from that of the stack with no layer, for an unknown cause. So the zero of these shifts is unsure by about that much, and those from the blank were mostly more negative than the measured ones.", "threshold_shift_of_all_cells_V": {"mean": -0.349, "standard_error": 0.079, "cells": 114, "mean_from_the_stack_with_no_layer": -0.101}, "r2SCAN": {"vacuum_step_hafnia_less_silica_eV": 1.477, "slab_gap_eV": 1.59, "highest_filled_state_shares": {"Si": 0.0, "O": 0.95, "Hf": 0.05, "Tc": 0.0, "Ti": 0.0}, "lowest_empty_state_shares": {"Si": 0.01, "O": 0.5, "Hf": 0.01, "Tc": 0.48, "Ti": 0.01}, "threshold_shift_V": -2.957, "largest_force_left_eV_per_angstrom": 0.681, "dopants": {"Tc": {"effective_coordination_number": 3.73, "oxygen_bond_angstrom": 1.712, "share_of_its_oxygens_on_Si": 0.25, "share_of_its_oxygens_on_Hf": 0.12}, "Ti": {"effective_coordination_number": 4.55, "oxygen_bond_angstrom": 1.893, "share_of_its_oxygens_on_Si": 0.36, "share_of_its_oxygens_on_Hf": 0.5}}, "Si_O_Si_bridges": 42, "oxygens_on_one_Si": 11, "O_O_bonds": 0}, "structure_from_the_learned_potentials": {"cell_angstrom": [10.5, 10.5, 30.0], "elements": "Si O Si O O O O O O Si O O Si O O O Si O O O Si O O O Si O O O O O Si O Si Si Si Si Si Si O O O O O Si Si O O O Si O O Si O Si Si O O Si O Si O O O O Si O O O O O Si O O Hf O O O O O O O O Hf Hf O Hf O O Hf O O O O O O O O O Hf Hf Hf Hf Hf Hf Hf O Hf O O O O O Hf Hf Hf Hf O O O Hf O O O Hf O O O Hf O O O O O Hf Hf O O O O Hf O Hf O O Tc Ti Ti Ti O O O O O O Ti O O O O O Ti O O Tc Ti O O O O O O", "tags": "001010011000010001111111000001010000111000110110110101100110010001101110211221221112112121212112221212111221111211212211222211222212122112121221111111111111111111111111111", "positions_angstrom": [[4.132, 8.754, 6.001], [2.688, 8.373, 5.299], [1.109, 0.558, 11.638], [7.721, 10.191, 6.362], [7.31, 1.006, 11.053], [3.812, 10.216, 6.608], [1.936, 1.716, 6.119], [3.506, 3.553, 9.893], [3.391, 0.562, 15.15], [5.612, 3.394, 6.712], [0.353, 2.418, 8.209], [10.269, 0.332, 6.715], [8.254, 7.881, 8.536], [9.115, 2.844, 10.387], [8.756, 3.938, 7.971], [3.432, 5.638, 8.419], [9.342, 2.672, 8.802], [3.324, 4.423, 14.244], [0.9, 7.781, 12.896], [5.642, 5.383, 10.026], [1.044, 7.992, 14.516], [4.19, 7.501, 9.626], [2.014, 5.43, 17.159], [1.704, 6.998, 10.4], [0.407, 1.832, 6.67], [3.043, 1.366, 8.388], [9.001, 9.326, 8.519], [4.945, 4.82, 6.289], [0.233, 7.231, 5.62], [1.519, 9.574, 11.072], [9.237, 6.753, 6.059], [3.352, 8.136, 12.266], [8.638, 3.799, 6.344], [2.546, 6.866, 9.044], [3.883, 5.871, 6.864], [1.753, 7.31, 6.146], [1.879, 8.124, 11.664], [5.713, 7.039, 10.221], [4.774, 1.477, 10.393], [9.83, 2.774, 5.843], [2.514, 5.866, 5.969], [5.71, 3.415, 8.317], [4.441, 5.984, 16.23], [8.56, 1.697, 14.589], [7.04, 8.724, 6.143], [5.72, 7.276, 11.817], [5.413, 3.152, 15.702], [8.46, 1.379, 8.324], [4.782, 4.286, 9.329], [8.635, 2.116, 13.002], [4.424, 7.41, 6.889], [5.759, 0.777, 11.493], [5.634, 8.903, 5.338], [4.907, 8.559, 12.389], [8.749, 1.65, 11.478], [9.16, 6.843, 7.682], [8.917, 5.226, 5.631], [3.307, 1.895, 9.891], [7.34, 7.36, 9.827], [3.354, 1.25, 6.82], [6.888, 8.104, 7.664], [2.007, 1.591, 10.744], [7.098, 3.296, 6.047], [4.581, 2.198, 6.308], [8.854, 0.055, 7.474], [5.793, 5.314, 13.888], [6.916, 4.532, 17.289], [1.863, 7.658, 7.766], [5.362, 9.714, 11.337], [5.186, 9.097, 13.871], [6.924, 3.149, 16.523], [8.114, 7.74, 5.396], [9.092, 1.491, 24.647], [6.58, 1.625, 19.45], [7.946, 5.02, 21.09], [6.284, 1.489, 24.697], [9.093, 4.993, 24.644], [7.947, 8.52, 20.988], [1.354, 3.24, 22.885], [3.849, 8.49, 24.648], [5.228, 8.602, 20.522], [0.017, 2.752, 18.639], [1.55, 8.513, 19.465], [10.388, 10.238, 24.274], [5.362, 3.262, 19.052], [3.932, 3.33, 20.512], [3.844, 1.496, 24.643], [5.249, 4.961, 20.833], [7.721, 1.49, 23.174], [5.203, 1.531, 20.956], [3.885, 6.739, 22.688], [2.68, 10.202, 19.112], [9.099, 8.492, 24.648], [10.193, 7.236, 15.098], [0.11, 10.151, 18.923], [3.841, 4.993, 24.648], [6.282, 4.989, 24.698], [3.878, 3.247, 22.688], [6.668, 4.922, 19.307], [5.138, 6.74, 24.274], [6.747, 8.233, 19.179], [2.472, 4.991, 23.172], [1.366, 1.358, 19.369], [9.3, 6.568, 20.628], [4.089, 6.654, 20.548], [6.604, 3.24, 22.884], [10.39, 6.74, 24.269], [7.937, 1.332, 21.044], [10.46, 1.418, 20.815], [7.712, 10.277, 18.995], [5.452, 0.165, 16.311], [9.13, 3.239, 22.69], [9.474, 3.267, 20.517], [1.271, 3.662, 17.333], [7.72, 4.99, 23.174], [4.147, 10.316, 20.587], [9.132, 10.239, 22.69], [1.034, 4.991, 24.695], [10.057, 1.346, 15.103], [9.172, 10.206, 20.531], [1.033, 1.489, 24.701], [6.29, 8.492, 24.699], [6.607, 10.239, 22.882], [5.133, 3.24, 24.272], [10.013, 4.708, 16.507], [5.016, 0.304, 18.727], [6.608, 6.742, 22.887], [5.14, 10.238, 24.272], [1.357, 10.241, 22.886], [3.883, 10.237, 22.691], [10.427, 5.01, 20.279], [9.133, 6.742, 22.688], [1.72, 2.831, 15.599], [2.476, 8.491, 23.174], [2.47, 1.491, 23.174], [1.061, 8.12, 17.462], [2.788, 5.005, 21.024], [1.36, 6.742, 22.88], [2.659, 1.521, 20.996], [10.384, 3.239, 24.274], [10.454, 8.264, 20.596], [7.725, 8.49, 23.175], [1.04, 8.489, 24.697], [2.749, 8.506, 21.102], [4.744, 4.743, 15.053], [3.764, 10.47, 17.212], [1.44, 1.166, 14.998], [2.764, 7.027, 16.941], [2.838, 7.043, 18.963], [0.92, 9.505, 15.073], [9.613, 4.884, 13.687], [7.784, 6.06, 15.376], [2.317, 7.267, 15.138], [5.5, 6.618, 18.993], [0.304, 9.734, 16.934], [10.018, 0.645, 11.312], [7.452, 0.54, 14.925], [3.687, 8.781, 17.034], [5.421, 1.309, 12.97], [6.709, 8.686, 17.24], [5.107, 0.314, 14.544], [8.072, 6.666, 19.053], [2.608, 2.928, 18.75], [9.375, 5.627, 15.169], [7.333, 10.295, 16.878], [9.082, 9.742, 16.667], [1.478, 0.913, 13.145], [7.915, 3.225, 19.356], [7.085, 1.768, 17.365], [8.03, 3.081, 15.321], [1.624, 0.645, 17.035]]}, "structure_after_r2SCAN": {"cell_angstrom": [10.5, 10.5, 30.0], "elements": "Si O Si O O O O O O Si O O Si O O O Si O O O Si O O O Si O O O O O Si O Si Si Si Si Si Si O O O O O Si Si O O O Si O O Si O Si Si O O Si O Si O O O O Si O O O O O Si O O Hf O O O O O O O O Hf Hf O Hf O O Hf O O O O O O O O O Hf Hf Hf Hf Hf Hf Hf O Hf O O O O O Hf Hf Hf Hf O O O Hf O O O Hf O O O Hf O O O O O Hf Hf O O O O Hf O Hf O O Tc Ti Ti Ti O O O O O O Ti O O O O O Ti O O Tc Ti O O O O O O", "tags": "001010011000010001111111000001010000111000110110110101100110010001101110211221221112112121212112221212111221111211212211222211222212122112121221111111111111111111111111111", "positions_angstrom": [[4.132, 8.754, 6.001], [2.688, 8.373, 5.299], [1.137, 0.38, 11.631], [7.721, 10.191, 6.362], [7.32, 0.87, 10.977], [3.812, 10.216, 6.608], [1.936, 1.716, 6.119], [3.487, 3.515, 9.902], [3.435, 0.329, 15.338], [5.612, 3.394, 6.712], [0.353, 2.418, 8.209], [10.269, 0.332, 6.715], [8.254, 7.881, 8.536], [9.096, 2.786, 10.387], [8.756, 3.938, 7.971], [3.432, 5.638, 8.419], [9.342, 2.672, 8.802], [3.425, 3.292, 13.533], [0.812, 7.494, 12.783], [5.634, 5.371, 10.005], [0.894, 7.515, 14.414], [4.171, 7.503, 9.594], [2.564, 4.722, 16.978], [1.667, 6.86, 10.355], [0.407, 1.832, 6.67], [3.043, 1.366, 8.388], [9.001, 9.326, 8.519], [4.945, 4.82, 6.289], [0.233, 7.231, 5.62], [1.376, 9.394, 10.963], [9.237, 6.753, 6.059], [3.265, 8.073, 12.194], [8.638, 3.799, 6.344], [2.546, 6.866, 9.044], [3.883, 5.871, 6.864], [1.753, 7.31, 6.146], [1.788, 7.983, 11.617], [5.69, 7.025, 10.21], [4.831, 1.484, 10.331], [9.83, 2.774, 5.843], [2.514, 5.866, 5.969], [5.71, 3.415, 8.317], [4.672, 5.154, 15.124], [8.523, 1.31, 14.493], [7.04, 8.724, 6.143], [5.659, 7.243, 11.798], [5.569, 2.387, 15.348], [8.46, 1.379, 8.324], [4.784, 4.237, 9.369], [8.495, 1.971, 12.982], [4.424, 7.41, 6.889], [5.757, 0.689, 11.433], [5.634, 8.903, 5.338], [4.808, 8.536, 12.302], [8.726, 1.557, 11.463], [9.16, 6.843, 7.682], [8.917, 5.226, 5.631], [3.324, 1.845, 9.912], [7.324, 7.358, 9.813], [3.354, 1.25, 6.82], [6.888, 8.104, 7.664], [2.054, 1.429, 10.756], [7.098, 3.296, 6.047], [4.581, 2.198, 6.308], [8.854, 0.055, 7.474], [5.956, 4.136, 12.943], [6.704, 3.922, 17.212], [1.863, 7.658, 7.766], [5.267, 9.656, 11.197], [5.095, 9.08, 13.753], [6.891, 2.556, 16.457], [8.114, 7.74, 5.396], [8.883, 0.844, 24.553], [6.422, 1.008, 19.372], [7.778, 4.374, 20.988], [6.074, 0.842, 24.603], [8.884, 4.347, 24.551], [7.731, 7.895, 20.878], [1.144, 2.593, 22.792], [3.639, 7.843, 24.554], [5.01, 7.969, 20.42], [-0.041, 2.288, 18.56], [1.347, 7.92, 19.407], [10.178, 9.591, 24.18], [5.212, 2.619, 18.993], [3.765, 2.688, 20.437], [3.634, 0.849, 24.549], [5.062, 4.339, 20.744], [7.511, 0.844, 23.08], [5.006, 0.865, 20.84], [3.675, 6.092, 22.594], [2.516, 9.568, 18.954], [8.89, 7.845, 24.554], [9.899, 6.882, 14.85], [-0.061, 9.526, 18.808], [3.631, 4.347, 24.555], [6.073, 4.342, 24.604], [3.669, 2.6, 22.594], [6.482, 4.295, 19.224], [4.928, 6.093, 24.18], [6.553, 7.586, 19.106], [2.262, 4.344, 23.078], [1.188, 0.775, 19.226], [9.094, 5.957, 20.551], [3.877, 6.003, 20.448], [6.394, 2.594, 22.791], [10.181, 6.093, 24.176], [7.724, 0.671, 20.958], [10.248, 0.799, 20.655], [7.582, 9.662, 18.869], [5.442, -0.595, 16.193], [8.92, 2.592, 22.597], [9.318, 2.693, 20.426], [1.301, 3.261, 17.344], [7.511, 4.344, 23.08], [3.935, 9.678, 20.501], [8.923, 9.592, 22.596], [0.824, 4.344, 24.601], [10.032, 0.806, 14.752], [8.986, 9.589, 20.455], [0.824, 0.842, 24.607], [6.08, 7.845, 24.606], [6.397, 9.592, 22.788], [4.923, 2.594, 24.178], [10.148, 4.557, 16.566], [4.907, -0.39, 18.604], [6.399, 6.095, 22.793], [4.931, 9.592, 24.178], [1.147, 9.594, 22.792], [3.674, 9.59, 22.597], [10.268, 4.445, 20.188], [8.924, 6.095, 22.594], [1.518, 2.391, 15.606], [2.266, 7.845, 23.08], [2.26, 0.844, 23.081], [0.85, 7.461, 17.365], [2.594, 4.358, 20.898], [1.15, 6.095, 22.786], [2.446, 0.868, 20.882], [10.174, 2.592, 24.18], [10.236, 7.667, 20.51], [7.515, 7.844, 23.081], [0.83, 7.842, 24.603], [2.535, 7.902, 21.008], [4.892, 3.769, 14.208], [3.76, 9.818, 17.094], [1.371, 0.722, 14.99], [2.496, 6.528, 16.877], [2.586, 6.444, 18.879], [0.948, 8.991, 15.044], [9.916, 4.298, 13.755], [7.727, 5.266, 15.124], [1.987, 6.543, 15.041], [5.293, 5.99, 18.893], [0.187, 9.181, 16.865], [10.05, 0.623, 11.343], [7.322, 0.238, 14.765], [3.574, 8.095, 16.834], [5.39, 1.178, 12.902], [6.737, 8.003, 17.153], [5.183, 0.225, 14.587], [7.87, 6.032, 18.973], [2.525, 2.29, 18.66], [9.392, 5.152, 15.098], [7.252, 9.66, 16.864], [9.01, 9.36, 16.428], [1.649, 0.494, 13.122], [7.776, 2.59, 19.256], [6.921, 1.162, 17.288], [8.218, 2.59, 15.485], [1.377, 0.134, 16.947]]}, "run_times": ["melt and quench of 2 cells with the learned potential PET-MAD, 64 runs (171 atoms): 2,274 to 5,690 s each on 4 vCPUs (AMD EPYC, Intel Xeon).", "r²SCAN relaxation, 128 runs (171 atoms): 137 to 883 s each on 16 vCPUs (AMD EPYC, Intel Xeon).", "HSE06 single point, 3 runs (171 atoms): 1,009 to 1,162 s each on 16 vCPUs (AMD EPYC)."]}